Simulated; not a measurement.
{"material": "amorphous SiO₂/largely crystalline HfO₂ with an oxide layer of 75% Li and 25% Ga", "family": "dipole layers between amorphous silica and largely crystalline hafnia", "design": {"dopant": "Li", "codopant": "Ga", "share": 25}, "added_cations_1e14_per_cm2": {"Ga": 1.81, "Li": 5.44}, "method": "Learned potentials made this structure. NEP89 quenched the two films, and PET-MAD relaxed them, and then, with every mass set to 25 u, melted the middle of the stack at 5000 K, held it at 3200 K for 4.5 ps, cooled it to 1400 K in 9 ps and then to 100 K, and relaxed it. r²SCAN at 500 eV (PAW, Γ point, dipole correction) then relaxed it for up to 12 steps, towards 0.12 eV/Å. Atoms tagged 0 stayed where the potentials put them, and those tagged 2 moved as one body. The undoped stacks' and crystalline oxides' values were calculated beforehand in the DFT code, with the same PAW files. A threshold shift is the vacuum step of a blank, which is the same stack with a layer of HfO₂, less this stack's.", "check_against_measurements": "This method missed its check: for six elements, differences between mean shifts were 0.32 V off, where 0.25 was allowed and predicting no change gives 0.44. That supports a large change's direction, and not its size. The other quantities are unchecked. No measured shift was compared for Ga. No measured shift was compared for Li.", "limits": "There is no silicon channel, gate metal or fixed charge, and the layer was put at the interface by hand. The potentials have no explicit long-range electrostatics. PET-MAD's energies favour large dipoles more than r²SCAN's do, so it probably exaggerates differences between layers. The slab's free faces can set its gap. The melt's height is fixed by an assumed volume for each oxide, which the added thickness mostly repeats.", "note": "This is one small glass. Its step scatters from glass to glass by 0.6 to 1.2 V, depending on the layer, so only the mean of many is a prediction. A state's shares are as the DFT code divides it among the atoms, and another division would give other shares.", "zero_of_the_shifts": "The blank only adds HfO₂ to HfO₂, which should shift nothing, yet its vacuum step lies 0.26 ± 0.05 V from that of the stack with no layer, for an unknown cause. So the zero of these shifts is unsure by about that much, and those from the blank were mostly more negative than the measured ones.", "threshold_shift_of_all_cells_V": {"mean": -0.715, "standard_error": 0.075, "cells": 126, "mean_from_the_stack_with_no_layer": -0.449}, "r2SCAN": {"vacuum_step_hafnia_less_silica_eV": -0.834, "slab_gap_eV": 3.218, "highest_filled_state_shares": {"Si": 0.04, "O": 0.94, "Hf": 0.0, "Li": 0.02, "Ga": 0.0}, "lowest_empty_state_shares": {"Si": 0.0, "O": 0.43, "Hf": 0.56, "Li": 0.0, "Ga": 0.0}, "threshold_shift_V": -0.562, "largest_force_left_eV_per_angstrom": 1.008, "dopants": {"Ga": {"effective_coordination_number": 3.97, "oxygen_bond_angstrom": 1.846, "share_of_its_oxygens_on_Si": 0.75, "share_of_its_oxygens_on_Hf": 0.38}, "Li": {"effective_coordination_number": 2.37, "oxygen_bond_angstrom": 1.933, "share_of_its_oxygens_on_Si": 0.62, "share_of_its_oxygens_on_Hf": 0.5}}, "Si_O_Si_bridges": 40, "oxygens_on_one_Si": 16, "O_O_bonds": 0}, "structure_from_the_learned_potentials": {"cell_angstrom": [10.5, 10.5, 28.0], "elements": "Si O O Si O O O O O O O O O O Si O O O O Si O Si O Si O O O Si O O Si O Si Si O O O O O Si O O Si Si Si Si Si O O O O O O Si Si O O O Si Si Si Si O O O O O O Si Si O O O O Hf O O Hf Hf O O Hf O O O O O Hf Hf O O Hf Hf O O Hf O O O O O Hf O O O Hf Hf Hf O O Hf O O O Hf O O O O O O O O Hf O Hf Hf Hf Hf O O O O O O O O Hf Hf Hf Hf O O O O O Li Li Li Li Li O Ga O Li O O Ga", "tags": "10011111001101001000000010101101100110010001010000011001001111001111100122122122222111111222112121112121222112121222112211221121211122121222111111111111111111", "positions_angstrom": [[5.209, 5.836, 9.986], [6.033, 1.217, 6.442], [3.886, 8.082, 8.758], [1.676, 4.796, 12.902], [1.206, 1.115, 11.963], [9.946, 7.52, 11.601], [9.922, 0.53, 10.082], [3.649, 5.905, 10.238], [4.447, 2.524, 8.169], [1.002, 2.716, 5.406], [2.301, 3.578, 12.024], [6.296, 3.34, 13.255], [8.086, 0.843, 8.128], [1.373, 7.809, 9.846], [3.244, 1.565, 8.699], [6.092, 9.52, 7.975], [1.481, 6.006, 11.868], [9.304, 9.105, 8.177], [6.905, 5.936, 6.171], [1.547, 9.244, 6.009], [5.449, 5.414, 8.421], [9.769, 4.477, 8.638], [0.288, 3.91, 7.538], [2.596, 6.413, 6.132], [6.678, 0.749, 11.947], [10.462, 9.365, 5.73], [9.262, 2.101, 12.227], [6.982, 0.121, 7.145], [1.699, 4.724, 16.436], [6.25, 6.984, 10.317], [2.14, 1.703, 6.02], [7.809, 9.539, 10.305], [2.911, 5.44, 15.621], [4.805, 9.402, 8.946], [7.857, 9.764, 6.076], [9.261, 3.2, 9.379], [2.806, 7.071, 15.877], [8.753, 5.523, 7.948], [1.642, 5.239, 5.534], [2.531, 1.999, 11.716], [5.622, 3.816, 6.27], [9.032, 7.354, 6.113], [8.516, 5.862, 6.384], [5.702, 7.605, 13.388], [4.952, 2.414, 6.618], [10.117, 0.838, 11.748], [9.152, 8.893, 6.542], [4.192, 6.049, 6.113], [2.104, 0.169, 5.468], [2.278, 7.878, 5.427], [9.487, 4.816, 5.523], [2.658, 2.117, 10.07], [9.752, 9.978, 12.554], [5.515, 5.344, 6.785], [2.284, 7.912, 8.51], [5.186, 9.663, 10.479], [2.138, 6.531, 7.687], [2.01, 1.713, 7.656], [8.766, 10.252, 9.214], [10.167, 8.453, 12.984], [0.586, 6.68, 10.712], [6.436, 4.669, 12.298], [3.814, 0.082, 8.536], [1.738, 9.137, 7.613], [0.036, 5.506, 9.739], [6.642, 8.596, 12.465], [5.686, 4.454, 10.887], [3.832, 1.447, 12.378], [6.539, 9.78, 11.347], [0.465, 4.179, 5.948], [3.65, 2.209, 5.671], [9.17, 7.995, 14.179], [7.296, 10.046, 22.528], [2.048, 3.035, 22.545], [6.441, 8.252, 18.208], [2.048, 10.039, 22.533], [4.491, 6.532, 22.594], [2.555, 7.91, 18.02], [5.92, 3.035, 21.054], [9.735, 3.039, 22.591], [7.295, 3.042, 22.522], [0.675, 10.04, 21.062], [9.737, 6.542, 22.585], [9.849, 0.443, 16.81], [8.053, 4.672, 12.053], [8.342, 2.343, 18.031], [3.389, 3.541, 18.494], [4.829, 10.331, 16.083], [8.017, 4.297, 18.532], [2.048, 6.542, 22.544], [4.491, 3.03, 22.589], [0.677, 3.041, 21.07], [1.561, 4.787, 18.418], [8.133, 7.658, 17.303], [10.06, 4.79, 20.776], [6.601, 1.266, 18.299], [2.084, 8.287, 20.582], [4.567, 1.191, 17.566], [5.414, 0.819, 14.599], [2.74, 5.244, 14.027], [7.332, 8.289, 20.577], [8.964, 3.696, 13.638], [10.059, 8.291, 20.77], [2.183, 10.099, 18.306], [2.087, 4.792, 20.589], [8.59, 8.29, 22.159], [3.34, 1.282, 22.167], [1.14, 10.198, 16.537], [3.286, 6.096, 18.379], [7.334, 4.797, 20.573], [2.696, 1.684, 18.504], [4.491, 10.032, 22.592], [6.29, 7.773, 14.927], [9.737, 10.04, 22.585], [8.587, 1.29, 22.156], [7.331, 1.29, 20.57], [4.606, 8.559, 17.408], [5.88, 6.521, 18.979], [10.059, 1.293, 20.772], [4.804, 1.283, 20.77], [6.172, 10.015, 19.096], [0.301, 4.316, 13.54], [4.809, 4.786, 20.779], [3.34, 8.282, 22.167], [6.877, 4.998, 17.213], [4.919, 4.862, 18.003], [8.587, 4.79, 22.159], [8.031, 6.953, 15.387], [5.921, 10.036, 21.059], [1.636, 1.725, 16.786], [0.918, 2.858, 18.949], [2.876, 9.815, 15.448], [2.084, 1.294, 20.582], [4.808, 8.284, 20.776], [0.852, 6.614, 18.953], [7.297, 6.541, 22.538], [6.815, 10.472, 16.762], [0.678, 6.54, 21.067], [5.926, 6.536, 21.064], [3.343, 4.783, 22.172], [10.133, 2.484, 16.951], [4.187, 8.097, 13.362], [9.849, 4.471, 17.772], [6.062, 3.2, 18.927], [5.968, 6.038, 13.06], [8.384, 5.172, 14.839], [0.04, 1.995, 8.785], [2.81, 4.402, 10.303], [9.961, 7.563, 18.015], [8.292, 0.606, 15.611], [7.892, 7.328, 10.898], [4.345, 4.907, 16.129], [5.522, 1.686, 13.013], [1.158, 8.452, 13.564], [8.233, 3.093, 10.84], [9.204, 2.466, 15.248], [0.857, 8.318, 17.023], [2.736, 8.239, 14.391]]}, "structure_after_r2SCAN": {"cell_angstrom": [10.5, 10.5, 28.0], "elements": "Si O O Si O O O O O O O O O O Si O O O O Si O Si O Si O O O Si O O Si O Si Si O O O O O Si O O Si Si Si Si Si O O O O O O Si Si O O O Si Si Si Si O O O O O O Si Si O O O O Hf O O Hf Hf O O Hf O O O O O Hf Hf O O Hf Hf O O Hf O O O O O Hf O O O Hf Hf Hf O O Hf O O O Hf O O O O O O O O Hf O Hf Hf Hf Hf O O O O O O O O Hf Hf Hf Hf O O O O O Li Li Li Li Li O Ga O Li O O Ga", "tags": "10011111001101001000000010101101100110010001010000011001001111001111100122122122222111111222112121112121222112121222112211221121211122121222111111111111111111", "positions_angstrom": [[4.95, 5.68, 10.0], [6.033, 1.217, 6.442], [3.886, 8.082, 8.758], [1.544, 4.68, 12.781], [1.255, 0.932, 11.974], [9.93, 7.507, 11.541], [9.964, 0.478, 10.052], [3.383, 5.619, 10.027], [4.447, 2.524, 8.169], [1.002, 2.716, 5.406], [1.798, 3.504, 11.702], [6.329, 3.318, 13.309], [8.086, 0.843, 8.128], [1.381, 7.818, 9.853], [3.244, 1.565, 8.699], [6.092, 9.52, 7.975], [1.447, 6.068, 11.959], [9.304, 9.105, 8.177], [6.905, 5.936, 6.171], [1.547, 9.244, 6.009], [5.449, 5.414, 8.421], [9.769, 4.477, 8.638], [0.288, 3.91, 7.538], [2.596, 6.413, 6.132], [6.643, 0.908, 11.829], [10.462, 9.365, 5.73], [9.329, 2.044, 12.124], [6.982, 0.121, 7.145], [1.789, 4.17, 16.142], [5.79, 6.926, 10.637], [2.14, 1.703, 6.02], [7.774, 9.567, 10.264], [2.994, 4.914, 15.342], [4.805, 9.402, 8.946], [7.857, 9.764, 6.076], [9.265, 3.178, 9.339], [2.845, 6.544, 15.53], [8.753, 5.523, 7.948], [1.642, 5.239, 5.534], [2.429, 2.005, 11.68], [5.622, 3.816, 6.27], [9.032, 7.354, 6.113], [8.516, 5.862, 6.384], [5.494, 7.549, 12.911], [4.952, 2.414, 6.618], [10.162, 0.756, 11.719], [9.152, 8.893, 6.542], [4.192, 6.049, 6.113], [2.104, 0.169, 5.468], [2.278, 7.878, 5.427], [9.487, 4.816, 5.523], [2.616, 2.016, 10.058], [9.715, 9.925, 12.53], [5.515, 5.344, 6.785], [2.284, 7.912, 8.51], [5.159, 9.756, 10.456], [2.138, 6.531, 7.687], [2.01, 1.713, 7.656], [8.776, 10.258, 9.196], [10.043, 8.382, 12.957], [0.611, 6.675, 10.711], [6.462, 4.574, 12.262], [3.814, 0.082, 8.536], [1.738, 9.137, 7.613], [0.106, 5.463, 9.741], [6.534, 8.695, 12.344], [5.52, 4.402, 10.975], [3.749, 1.782, 12.463], [6.518, 9.924, 11.29], [0.465, 4.179, 5.948], [3.65, 2.209, 5.671], [8.876, 7.914, 13.957], [7.383, 9.325, 22.242], [2.135, 2.314, 22.26], [6.339, 7.52, 18.008], [2.135, 9.319, 22.248], [4.578, 5.811, 22.309], [2.484, 7.262, 17.814], [6.008, 2.314, 20.768], [9.822, 2.318, 22.306], [7.382, 2.322, 22.236], [0.762, 9.32, 20.776], [9.824, 5.821, 22.3], [9.878, -0.172, 16.186], [8.038, 4.508, 11.901], [8.438, 1.625, 17.783], [3.426, 2.822, 18.12], [4.984, 9.665, 15.649], [8.055, 3.57, 18.243], [2.135, 5.821, 22.258], [4.579, 2.309, 22.304], [0.764, 2.32, 20.785], [1.651, 4.09, 18.119], [7.808, 7.073, 16.819], [10.148, 4.069, 20.49], [6.625, 0.575, 17.98], [2.171, 7.567, 20.296], [4.604, 0.432, 17.327], [5.353, 0.511, 14.366], [2.844, 4.718, 13.736], [7.419, 7.568, 20.291], [8.93, 3.548, 13.594], [10.146, 7.57, 20.484], [2.122, 9.393, 17.983], [2.174, 4.072, 20.303], [8.677, 7.569, 21.873], [3.427, 0.562, 21.881], [1.132, 9.472, 16.045], [3.35, 5.438, 18.08], [7.421, 4.077, 20.287], [2.742, 0.913, 18.135], [4.578, 9.312, 22.306], [5.76, 7.942, 14.556], [9.824, 9.319, 22.299], [8.674, 0.569, 21.87], [7.418, 0.57, 20.284], [4.57, 7.9, 17.248], [5.973, 5.719, 18.716], [10.147, 0.572, 20.486], [4.891, 0.562, 20.484], [6.314, 9.332, 18.808], [0.198, 4.358, 13.563], [4.896, 4.065, 20.493], [3.427, 7.561, 21.882], [6.879, 4.131, 16.91], [4.95, 4.139, 17.705], [8.674, 4.069, 21.873], [7.578, 6.763, 14.849], [6.009, 9.315, 20.774], [1.658, 0.998, 16.461], [0.965, 2.156, 18.633], [3.008, 9.256, 15.133], [2.171, 0.574, 20.296], [4.895, 7.563, 20.491], [0.912, 5.918, 18.653], [7.384, 5.82, 22.252], [6.901, 9.963, 16.374], [0.765, 5.82, 20.781], [6.014, 5.815, 20.778], [3.43, 4.062, 21.886], [10.193, 1.808, 16.687], [3.902, 7.578, 12.718], [9.892, 3.836, 17.483], [6.108, 2.48, 18.675], [6.224, 6.045, 13.107], [8.293, 5.06, 14.685], [0.055, 1.978, 8.752], [2.256, 4.306, 9.98], [9.973, 6.414, 17.206], [8.298, 0.073, 15.191], [7.588, 7.341, 10.715], [4.434, 4.379, 15.812], [5.471, 1.714, 13.034], [0.94, 8.367, 13.816], [8.255, 2.934, 10.794], [9.22, 2.176, 15.032], [0.841, 7.642, 16.716], [2.713, 7.739, 14.082]]}, "run_times": ["melt and quench of 2 cells with the learned potential PET-MAD, 64 runs (158 atoms): 2,067 to 6,569 s each on 4 vCPUs (AMD EPYC, Intel Xeon).", "r²SCAN relaxation, 126 runs (158 atoms): 96 to 869 s each on 16 vCPUs (AMD EPYC, Intel Xeon).", "HSE06 single point, 4 runs (158 atoms): 362 to 880 s each on 16 vCPUs (AMD EPYC, Intel Xeon)."]}